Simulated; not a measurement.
{"formula": "La3Pd7Cu2", "space_group": "R-3m", "property": "orbital make-up of the electronic states", "method": {"name": "r²SCAN, with Löwdin's projections of the states", "program": "our DFT code", "known_error": "In our tests on 61 crystals, our DFT code and VASP agreed within 0.05 eV on a centre and 1 point on a share nine times in ten, but another choice of orbitals often changes a share by 10 to 60% of itself, and typically moves a centre by 0.1 eV, or by 0.3 for an early metal's d and 0.7 for a metal's p."}, "notes": ["Our DFT code projects the states on free atoms' orbitals, made orthogonal by Löwdin's method, and our own script averages over energy, so counts and shares are approximate.", "A shell's centre is the mean energy of the middle 80% of its filled states, over all its element's atoms, and its marks are the means around their 10% and 90% points. Its count includes its share of the bonds, so a formally empty shell has one too.", "Energies are from the Fermi level, and states are counted down to −12 eV, or −17 for La 5d. A shell may have gaps between its marks, so its centre is a mean and needn't be a level. Weight in a distant band can pull a mark far out, and the centre too.", "Densities of states are of both spins, and are converged to about 5%, except beside narrow peaks and in dips. Those at the Fermi level are averaged over about 0.1 eV, so beside a steep edge they take in its tail.", "The rest of the states lies in shells that aren't named, such as most elements' outer s, or in no orbital, as between the atoms. Most metals' empty p shells aren't projected on, so their neighbours' counts and shares take in part of that weight.", "The d shell of La is wide enough to take in part of the neighbours' states, so its weight in the filled states and at the Fermi level can be too high.", "The f shell of La is empty in the free atom, so its count is mixed in from other states, and its weight in the filled states and at the Fermi level depends much on the projection."], "values": {"filled_shells": {"La 5d": {"electrons_per_atom": 2.1, "centre_eV": -2.88, "lower_mark_eV": -4.8, "upper_mark_eV": -0.4}, "La 4f": {"electrons_per_atom": 0.2, "centre_eV": -2.43, "lower_mark_eV": -4.3, "upper_mark_eV": -0.5}, "Pd 4d": {"electrons_per_atom": 9.3, "centre_eV": -3.17, "lower_mark_eV": -4.7, "upper_mark_eV": -1.5}, "Cu 3d": {"electrons_per_atom": 9.7, "centre_eV": -2.78, "lower_mark_eV": -4.2, "upper_mark_eV": -1.7}}, "states_at_the_fermi_level_per_eV_per_atom": 0.51, "mean_states_per_eV_per_atom_in_ranges_from_the_fermi_level": {"−1.5 to 0 eV": 0.56, "−0.3 to 0 eV": 0.38, "0 to 0.3 eV": 0.47, "0 to 1.5 eV": 0.77}, "shares_at_the_fermi_level_percent": {"La 5d": 35, "Pd 4d": 21, "La 4f": 4, "Cu 3d": 3, "the rest": 36}, "states_at_the_fermi_level_per_eV_per_atom_of_its_element": {"La 5d": 0.72, "La 4f": 0.085, "Pd 4d": 0.18, "Cu 3d": 0.1}}, "structure": {"cell": {"a": 5.46, "c": 25.967}, "sites": [["La", "3a", 0, 0, 0], ["La", "6c", 0, 0, 0.1384], ["Pd", "3b", 0, 0, 0.5], ["Pd", "18h", 0.1658, 0.8342, 0.2539], ["Cu", "6c", 0, 0, 0.3334]], "relaxed_in": "r²SCAN", "starting_structure": "a calculated one from the Alexandria database"}, "ground_state": {"method": "r²SCAN", "program": "our DFT code", "energy_above_hull_meV_per_atom": 37, "magnetic_order": "none"}, "notes_on_the_results": {"notes": ["Within 1.5 eV of the Fermi level the density of states, per eV and atom and averaged over about 0.1 eV, is highest (1.12) at the upper end of that range. Within 1.5 eV of the Fermi level it is lowest (0.34) at −0.25 eV."]}, "run_times": {"this_property": ["Our DFT code, r²SCAN single point with density of states (12 atoms, 8×8×8 k-mesh, 14×14×14 k-mesh for the density of states): 49 s on 16 vCPUs (AMD EPYC)."]}}